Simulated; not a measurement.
{"formula": "YCoAl11", "space_group": "C2/m", "property": "Bader charges", "method": {"name": "r²SCAN, with Bader's analysis of the density", "program": "our DFT code", "known_error": "In our tests on over 100 crystals, our DFT code's and VASP's mean charges of an element differed by 0.01 e in the median, and by about 0.3 e at most, in perchlorates, where our DFT code's match a calculation with all the electrons."}, "notes": ["Sites are numbered by element in the order of the structure's list, and are given only where an element's atoms differ by 0.05 e or more.", "A Bader charge is not an oxidation state: in a salt it's usually smaller, and in an alloy it also counts how the atoms share the space.", "Our own script averages the atoms' charges, and gives any maximum of the density on a bond between two like atoms of a non-metal or metalloid to those atoms.", "Electrons between the atoms, as in an electride, count as an atom's unless the density has a maximum there.", "The remaining notes are on the crystal's structure and ground state.", "r²SCAN puts the magnetic metals Cr, Fe and Co too low in energy beside many of their compounds, so one that has been made can seem unstable, most of all where that element is among its competing phases."], "structure": {"cell": {"a": 5.105, "b": 12.491, "c": 7.055, "beta": 109.68}, "sites": [["Y", "2a", 0, 0, 0], ["Co", "2d", 0, 0.5, 0.5], ["Al", "2c", 0, 0, 0.5], ["Al", "4e", 0.25, 0.25, 0], ["Al", "8j", 0.1064, 0.3926, 0.2306], ["Al", "8j", 0.1881, 0.1727, 0.3605]], "relaxed_in": "r²SCAN", "starting_structure": "a calculated one from the Alexandria database"}, "values": {"mean_charges_e": {"Y": 1.56, "Co": -2.87, "Al": 0.12}, "charges_of_unlike_sites_e": {"Al1": 0.3, "Al2": -0.23, "Al3": 0.06, "Al4": 0.31}, "mean_basin_volumes_Å3": {"Y": 16.4, "Co": 24.1, "Al": 15.6}}, "ground_state": {"method": "r²SCAN", "program": "our DFT code", "energy_above_hull_meV_per_atom": 74, "magnetic_order": "none"}, "run_times": {"this_property": ["Our DFT code, r²SCAN single point with Bader charges (13 atoms, 450 k-points): 29 s on 16 vCPUs (AMD EPYC)."]}}